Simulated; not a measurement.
{"formula": "PaOSCl", "space_group": "R3m", "property": "refractive index and optical absorption", "method": {"name": "r²SCAN with spin–orbit coupling, by independent particles, with the shift that would give HSE06's gap without the coupling, and without excitons, local fields or phonons", "program": "dft", "known_error": "In our tests it missed 15 measured gaps of compounds of Tl, Pb or Bi by 0.4 eV on average, mostly too low, and eight refractive indices were 4% too high."}, "notes": ["Each transition is smeared by 0.1 eV, which limits how well an onset is placed.", "Local fields would lower the index and the absorption most for light polarised perpendicular to its layers. In our tests on four layered semiconductors, that index less the one within the layers was 0.2 to 0.6 too high, so a large birefringence may be half the real one, and a small one many times too small or of the wrong sign. r²SCAN misplaces the f levels of Pa, so the transitions from or to them are unreliable.", "The remaining notes are on the crystal's structure and ground state.", "Few compounds of Pa have been made, so a missing competing phase is likelier than usual.", "Where empty 5f levels set the gap, that in r²SCAN+rVV10 can be far narrower than a hybrid functional's, and we haven't tested it against measurement.", "With spin–orbit coupling a gap in r²SCAN+rVV10 is usually too narrow, so it needn't be nearer the real one than the gap without."], "caution": "Some of these results are doubtful; see the notes after them.", "structure": {"cell": {"a": 3.815, "c": 19.823}, "sites": [["Pa", "3a", 0, 0, 0], ["O", "3a", 0, 0, 0.3228], ["S", "3a", 0, 0, 0.7499], ["Cl", "3a", 0, 0, 0.565]], "relaxed_in": "r²SCAN+rVV10", "starting_structure": "a calculated one from the Alexandria database"}, "values": {"refractive_index_at_long_wavelengths": 2.46, "electronic_permittivity": 6.06, "refractive_index_at_589_nm": 2.69, "refractive_index_at_589_nm_by_polarisation": {"across c": 2.81, "along c": 2.44}, "birefringence_at_long_wavelengths": 0.263, "birefringence_at_589_nm": 0.364, "abbe_number": null, "onset_of_direct_absorption_at_1_per_μm_eV": 2.75, "onset_above_band_gap_eV": 0.26, "onset_of_direct_absorption_at_10_per_μm_eV": 2.92, "direct_absorption_at_589_nm_per_μm": 0, "efficiency_of_an_ideal_solar_cell_0.5_μm_thick_by_direct_absorption_percent": 6.9}, "ground_state": {"method": "r²SCAN+rVV10", "program": "dft", "energy_above_hull_meV_per_atom": 8, "magnetic_order": "none"}, "notes_on_the_results": {"notes": ["Every transition is moved up by 0.93 eV, which without the coupling would make the least direct gap 3.01 eV, as in HSE06. The coupling narrows r²SCAN's least direct gap by 0.26 eV, to 1.82 eV, which the shift makes 2.75 eV. It narrows r²SCAN's band gap by 0.30 eV, and the same change turns the 2.79 eV in HSE06 into 2.49 eV.", "The polarisations' onsets lie close together: their spread, from where one reaches 1 per μm to where all do, is 0.01 eV.", "Up to 10 eV, the mean ε₂, smoothed by 0.1 eV, has peaks of 7.2 at 4.1 eV, 4.2 at 7.6 eV and 5.3 at 9.5 eV.", "The mean index rises by 0.2853 from 656 to 486 nm, for an Abbe number of 5.9, which doesn't count, since with phonons the crystal would absorb some of that light across its indirect gap.", "Sunlight (AM1.5G) offers 6.3 mA/cm² above the band gap of 2.49 eV, of which a film 500 nm thick on a mirror, with no reflection at its front, absorbs 3.5 by direct transitions. With only the radiative loss of a perfect absorber with that gap, a film's efficiency would be 6.9%.", "Without the coupling, by the same functional and shift, absorption would reach 1 per μm at 3.01 eV, which is 0.22 eV above its band gap of 2.79 eV; the index at 589 nm would be 2.69; the Abbe number would be 7.1; a film's efficiency would be 4.1%."]}, "run_times": {"this_property": ["r²SCAN single point, 2 runs (4 atoms): 7 s (108 k-points) and 14 s (500 k-points) on 4 vCPUs (Intel Xeon).", "r²SCAN single point with band energies, 3 runs (4 atoms, 108 k-points): from 7 s (bands at 19 k-points) to 13 s (bands at 90 k-points) on 4 vCPUs (Intel Xeon), summing to 29 s.", "HSE06 single point with band energies (4 atoms, 108 k-points, bands at 7 k-points): 27 s on 16 vCPUs (Intel Xeon).", "r²SCAN+SOC single point with band energies (4 atoms, 108 k-points, with a search for the band edges over many further k-points): 14 s on 4 vCPUs (Intel Xeon).", "r²SCAN+SOC single point with independent-particle optics (4 atoms, 196 k-points, 42,336-point k-mesh for the optics, 58 empty bands): 10 min on 32 vCPUs (Intel Xeon).", "r²SCAN single point with independent-particle optics (4 atoms, 196 k-points, 42,336-point k-mesh for the optics, 45 bands): 2.5 min on 16 vCPUs (Intel Xeon).", "r²SCAN single point with independent-particle optics (4 atoms, 242 k-points, 121-point k-mesh for the optics, 45 bands, k·p interpolation between the k-points): 34 s on 4 vCPUs (Intel Xeon).", "Together these used 6.3 vCPU-hours."]}}